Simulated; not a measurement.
{"formula": "Hf2TiC3", "space_group": "P-3m1", "property": "band gap", "method": {"name": "HSE06, without phonons or spin–orbit coupling", "program": "dft", "known_error": "In our tests HSE06 closed several narrow gaps, of up to 0.3 eV, and an optical one of 0.75 eV. A zero can also be false where the real crystal has a lower symmetry."}, "structure": {"cell": {"a": 3.217, "c": 7.85}, "sites": [["Hf", "2d", "1/3", "2/3", 0.3276], ["Ti", "1a", 0, 0, 0], ["C", "1b", 0, 0, 0.5], ["C", "2d", "1/3", "2/3", 0.8436]], "relaxed_in": "r²SCAN", "starting_structure": "a calculated one from the Open Quantum Materials Database"}, "values": {"band_gap_eV": 0.0}, "ground_state": {"method": "r²SCAN", "program": "dft", "energy_above_hull_meV_per_atom": 40, "band_gap_eV": 0.0, "band_gap_with_spin_orbit_eV": 0.0, "magnetic_order": "none"}, "run_times": {"this_property": ["HSE06 single point with band energies (6 atoms, 243 k-points, bands at 3 k-points): 52 s on 16 vCPUs (AMD EPYC)."]}}